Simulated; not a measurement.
{"material": "amorphous Sn₆₉W₁₆Zn₁₅ oxide", "family": "amorphous oxide semiconductors", "design": {"base": "Sn", "second": "Zn", "second_percent": 15, "third": "W", "third_percent": 16, "fourth": null, "fourth_percent": 0}, "nominal_atomic_percent": {"O": 66.78, "Sn": 22.92, "W": 5.32, "Zn": 4.98}, "method": "One cell of this glass, which learned potentials quenched from the melt and DFT then relaxed. One cell's values scatter about the glass's. Springs kept the hot anions from pairing. So fast a quench leaves more disorder than a real glass has, and the composition may really crystallise or unmix. VASP then calculated the cells in r²SCAN+rVV10 at one k-point, without spin. A cell counts as relaxed if no force is over 0.15 eV/Å. A learned potential proposes how the ions follow a strain or a field, and directions in which it slides are pinned. That can leave one cell's modulus a fifth too high. The moduli are Voigt's averages, an upper bound. Neighbours are counted within 1.32 times the cation's usual distance to its three nearest anions, and their means are over the cations. The mean bond length averages each kind of bond's median. The formation energy is from the elements' crystals and molecules, whose runs had their own cutoff and k-meshes, with no correction. The electrons' responses are plain r²SCAN's. ε∞ is from our DFT code, by perturbation theory on a 3×3×3 mesh, with the cells as VASP had relaxed them. The ions' part of κ is VASP's, with Born charges from a finite field at one k-point. The spectrum is VASP's, of independent electrons on a 3×3×3 mesh, with the empty bands raised by HSE06's shift. Tauc's line is fitted where α is 30,000 to 200,000 per cm, and no gap is given where it ends well below the cells' lowest transitions. The index is at 633 nm, from our DFT code's ε∞, with that spectrum's dispersion.", "check_against_measurements": {"summary": "Against measurements on dense films and bulk glasses of oxides and oxynitrides, this method's mean error, and its root-mean-square error in a change, were: density 1% low and 5% (45 cases); Young's modulus 18% low and 21% (29 cases); index 1% high and 3% (34 cases); dielectric constant κ 3% low and 37% (76 cases); Tauc gap 13% low and 23% (31 cases, and 1 with no value). Over amorphous materials of all sorts, they were 1% high and 2% for 50 bond lengths, and 1% high and 13% for 53 coordination numbers. No formation energy or thermal conductivity was compared. Those cases had ε∞ from VASP's finite field at one k-point, so the index and κ with our DFT code's ε∞ haven't been compared with measurements.", "properties": {"density": {"bar": "met", "least_change_taken_as_resolved": "12%"}, "Young's modulus": {"bar": "missed, with an error in a change of 21% (23% among films), against a bar of 11% and 64% for predicting no change", "least_change_taken_as_resolved": "26%"}, "refractive index": {"bar": "missed, with an error in a change of 4.1% among films, against a bar of 3.5% and 19% for predicting no change", "least_change_taken_as_resolved": "7%"}, "dielectric constant κ": {"bar": "missed, with an error in a change of 37% (45% among films), against a bar of 15% and 90% for predicting no change", "least_change_taken_as_resolved": "57%"}, "mean bond length": {"bar": "missed, with an error in a change of 2.7% among films, against a bar of 2% and 22% for predicting no change", "least_change_taken_as_resolved": "4%"}, "mean coordination number": {"bar": "missed, with an error in a change of 13% (15% among films), against a bar of 10% and 69% for predicting no change", "least_change_taken_as_resolved": "17%"}}}, "atoms_in_the_cell": {"O": 69, "Sn": 23, "W": 6, "Zn": 5}, "density_g_per_cm3": 6.259, "youngs_modulus_gpa": 97.415, "mean_coordination": 5.324, "mean_bond_length_angstrom": 2.021, "formation_energy_ev_per_atom": -1.792, "static_dielectric_constant": 12.461, "refractive_index": 2.054, "tauc_gap_ev": 3.16, "bulk_modulus_gpa": 83.75, "shear_modulus_gpa": 37.291, "electronic_dielectric_constant": 4.029, "hse06_gap_between_levels_at_gamma_ev": 2.885, "failures": [], "structure_from_the_learned_potential": {"cubic_cell_side_angstrom": 11.19, "positions_angstrom": {"O": [[4.054, 8.473, 3.773], [10.558, 8.018, 4.566], [1.925, 9.777, 5.162], [7.454, 8.107, 1.888], [1.169, 3.709, 7.297], [8.68, 9.991, 3.102], [9.714, 6.159, 0.301], [9.906, 4.375, 8.929], [3.879, 2.699, 7.638], [8.35, 8.693, 5.758], [4.4, 11.022, 8.48], [7.731, 0.129, 0.351], [0.488, 6.663, 7.379], [3.646, 5.454, 7.218], [3.667, 0.543, 0.798], [9.582, 2.514, 4.828], [4.837, 3.408, 10.099], [4.137, 2.764, 3.328], [4.272, 8.911, 6.81], [10.703, 10.89, 5.086], [6.022, 5.825, 1.94], [10.397, 9.19, 7.262], [0.605, 7.034, 2.098], [3.932, 8.109, 9.464], [4.071, 0.71, 5.854], [0.004, 0.72, 10.83], [7.474, 4.889, 11.173], [9.256, 3.361, 1.607], [10.802, 0.991, 2.711], [6.658, 7.666, 4.371], [7.866, 8.455, 10.578], [3.472, 8.189, 1.038], [2.897, 5.105, 9.648], [3.252, 0.244, 3.486], [8.287, 2.455, 10.585], [2.312, 10.311, 10.03], [2.51, 4.084, 4.951], [1.533, 9.808, 2.318], [10.802, 4.948, 5.604], [3.255, 6.152, 3.018], [5.686, 0.109, 2.66], [5.946, 10.065, 5.428], [1.58, 6.848, 4.997], [5.886, 4.672, 8.18], [3.449, 4.715, 0.914], [1.995, 2.648, 1.802], [10.235, 8.89, 1.23], [1.35, 1.663, 4.878], [7.742, 1.513, 3.153], [7.056, 1.497, 8.104], [1.858, 9.089, 7.729], [2.226, 2.112, 9.832], [1.388, 6.915, 10.821], [0.715, 0.431, 7.99], [5.303, 5.113, 4.621], [8.251, 4.497, 6.554], [8.332, 0.401, 5.939], [9.114, 6.23, 3.293], [9.198, 10.712, 8.893], [5.813, 2.516, 1.322], [10.578, 8.264, 9.975], [6.217, 2.798, 6.022], [0.592, 4.433, 3.068], [6.1, 6.947, 6.748], [5.338, 6.223, 10.687], [9.979, 2.01, 7.335], [8.644, 6.919, 8.067], [0.154, 3.735, 0.123], [7.066, 9.244, 7.961]], "Sn": [[10.064, 11.149, 7.086], [9.407, 4.152, 10.788], [0.086, 2.862, 5.88], [5.11, 6.739, 3.518], [7.111, 6.814, 0.403], [5.299, 1.266, 7.281], [11.023, 6.157, 3.816], [1.127, 11.118, 3.765], [5.473, 4.371, 0.548], [8.976, 8.697, 8.797], [8.413, 9.65, 1.064], [2.72, 4.247, 2.927], [8.156, 2.412, 6.453], [9.896, 5.575, 7.42], [9.174, 0.571, 4.046], [7.779, 1.965, 1.289], [3.97, 10.054, 4.942], [6.313, 4.985, 6.238], [8.563, 8.056, 3.794], [0.665, 8.385, 6.123], [11.182, 2.834, 1.926], [3.38, 6.699, 10.951], [1.836, 5.365, 6.384]], "W": [[10.991, 7.42, 0.358], [4.184, 4.224, 8.568], [1.291, 0.626, 9.682], [4.417, 1.188, 2.271], [3.481, 9.407, 8.362], [6.661, 8.621, 6.324]], "Zn": [[8.045, 0.828, 9.62], [2.082, 3.663, 10.993], [2.344, 7.976, 2.749], [3.219, 2.295, 5.164], [2.759, 9.97, 0.801]]}}, "structure_relaxed_by_dft": {"cubic_cell_side_angstrom": 11.178, "positions_angstrom": {"O": [[4.035, 8.461, 3.778], [10.529, 7.998, 4.575], [1.91, 9.767, 5.155], [7.416, 8.104, 1.892], [1.147, 3.717, 7.293], [8.676, 9.975, 3.098], [9.718, 6.147, 0.33], [9.912, 4.401, 8.944], [3.891, 2.704, 7.619], [8.319, 8.709, 5.759], [4.401, 11.024, 8.491], [7.748, 0.14, 0.357], [0.493, 6.656, 7.381], [3.655, 5.441, 7.196], [3.677, 0.55, 0.771], [9.571, 2.512, 4.801], [4.831, 3.398, 10.094], [4.146, 2.751, 3.344], [4.291, 8.916, 6.811], [10.697, 10.881, 5.078], [6.001, 5.826, 1.94], [10.393, 9.188, 7.253], [0.594, 7.038, 2.1], [3.933, 8.095, 9.467], [4.055, 0.705, 5.865], [0.021, 0.729, 10.85], [7.47, 4.888, 11.158], [9.258, 3.354, 1.625], [10.782, 0.975, 2.694], [6.644, 7.651, 4.377], [7.853, 8.432, 10.561], [3.502, 8.171, 1.054], [2.897, 5.108, 9.625], [3.253, 0.23, 3.481], [8.277, 2.469, 10.581], [2.319, 10.285, 10.02], [2.479, 4.077, 4.953], [1.521, 9.794, 2.296], [10.77, 4.951, 5.58], [3.24, 6.128, 3.027], [5.682, 0.081, 2.618], [5.937, 10.067, 5.395], [1.582, 6.848, 4.993], [5.906, 4.671, 8.179], [3.442, 4.706, 0.917], [2.007, 2.603, 1.827], [10.223, 8.916, 1.186], [1.357, 1.663, 4.856], [7.714, 1.496, 3.158], [7.062, 1.514, 8.103], [1.873, 9.065, 7.708], [2.248, 2.114, 9.817], [1.394, 6.911, 10.814], [0.72, 0.43, 7.991], [5.297, 5.093, 4.609], [8.242, 4.494, 6.547], [8.319, 0.402, 5.935], [9.08, 6.228, 3.281], [9.192, 10.706, 8.884], [5.809, 2.515, 1.33], [10.556, 8.204, 9.922], [6.209, 2.788, 6.005], [0.593, 4.422, 3.048], [6.061, 6.936, 6.729], [5.335, 6.214, 10.661], [9.976, 2.025, 7.318], [8.624, 6.928, 7.991], [0.161, 3.712, 0.118], [7.053, 9.246, 7.963]], "Sn": [[10.057, 11.145, 7.08], [9.404, 4.154, 10.798], [0.093, 2.869, 5.848], [5.087, 6.731, 3.524], [7.096, 6.81, 0.407], [5.305, 1.258, 7.278], [10.997, 6.143, 3.797], [1.128, 11.106, 3.749], [5.468, 4.363, 0.553], [8.96, 8.691, 8.773], [8.385, 9.637, 1.07], [2.725, 4.217, 2.931], [8.152, 2.413, 6.434], [9.892, 5.568, 7.413], [9.16, 0.561, 4.044], [7.774, 1.972, 1.299], [3.952, 10.042, 4.952], [6.3, 4.975, 6.231], [8.544, 8.052, 3.815], [0.657, 8.373, 6.112], [0.008, 2.809, 1.918], [3.381, 6.684, 10.955], [1.837, 5.372, 6.387]], "W": [[10.98, 7.429, 0.352], [4.198, 4.227, 8.56], [1.301, 0.631, 9.685], [4.414, 1.18, 2.265], [3.479, 9.406, 8.378], [6.618, 8.622, 6.327]], "Zn": [[8.048, 0.836, 9.621], [2.076, 3.691, 10.948], [2.329, 7.962, 2.759], [3.232, 2.311, 5.197], [2.796, 9.958, 0.817]]}}, "run_times": ["r²SCAN response to a field in our DFT code, 4 runs (99 to 103 atoms): 30 to 37 s each on one H100."]}